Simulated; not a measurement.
{"series": "A free film of TiO2, 6 layers of cations thick, with 4 in each, at its crystal's own lattice, doped with 1 × (2 Al for Ti and 1 O vacancy) in the cell", "what_changes": "the phase and its face", "about": "These values are gathered from the members' own records, and the series may have further members that aren't given here. A pair of members is compared in the methods that have both. The methods disagree on it if two put it in opposite orders, each by more than any stated margin, and it's otherwise too close to tell if one is within that margin. Signs are counted likewise. A percentage is null where the mean size is within the margin. Agreement between methods doesn't show that they're right.", "quantities": [{"quantity": "the segregation energy from the middle to the top layer, in eV for each atom of the first-named dopant", "methods_and_checks": ["Single points, in VASP unless another code is named, on r²SCAN+rVV10 structures that the learned potential PET-MAD searched, at 0 K with static nuclei. One-shot HSE06 is HSE06's energy and levels on r²SCAN+rVV10's orbitals, without self-consistency. Each member is in the lowest form that was found to keep its phase and its dopants' depth, and their sites in those needn't be alike. r²SCAN+rVV10's segregation energies, against 4 estimated from annealed surfaces (Y in ZrO2 and Al2O3, Ca in MgO and Mg in Al2O3): 143% off on average (our mark is 50%), and 3 are too large in size; 4 of 4 have the right sign. This missed our marks. Their trends across dopants, and the solution energies, are unchecked. A search with twice the effort, from another seed, found a lower form, by over 0.05 eV a cell, in 3 of 35 of the dopants' depths that keep their phase. The largest gain was 1.05 eV a cell, or 70% of their mean solution energy."], "members": [{"member": "anatase (I4₁/amd), (101)", "r²SCAN+rVV10": -0.149, "r²SCAN": -0.088, "PBEsol": -0.083, "LDA": -0.153, "one-shot HSE06": -0.046}, {"member": "rutile (P4₂/mnm), (110)", "r²SCAN+rVV10": -0.101, "r²SCAN": -0.083, "PBEsol": -0.035, "LDA": -0.003, "one-shot HSE06": -0.077}], "agreement": {"margin": 0.03, "all methods": {"on_each_member's_sign": {"agree": 1, "disagree": 0, "too_close_to_tell": 1}, "on_each_pair's_order": {"agree": 0, "disagree": 1}}, "r²SCAN against r²SCAN+rVV10": {"on_each_member's_sign": {"agree": 2, "disagree": 0}, "on_each_pair's_order": {"agree": 0, "disagree": 0, "too_close_to_tell": 1}, "mean_difference": 0.0395, "mean_absolute_difference_as_percent_of_the_mean_size": 31.6, "mean_absolute_difference_in_changes_between_members_as_percent_of_their_mean_size": 89.6}, "PBEsol against r²SCAN+rVV10": {"on_each_member's_sign": {"agree": 2, "disagree": 0}, "on_each_pair's_order": {"agree": 1, "disagree": 0}, "mean_difference": 0.066, "mean_absolute_difference_as_percent_of_the_mean_size": 52.8, "mean_absolute_difference_in_changes_between_members_as_percent_of_their_mean_size": 0.0}, "LDA against r²SCAN+rVV10": {"on_each_member's_sign": {"agree": 1, "disagree": 0, "too_close_to_tell": 1}, "on_each_pair's_order": {"agree": 1, "disagree": 0}, "mean_difference": 0.047, "mean_absolute_difference_as_percent_of_the_mean_size": 40.8, "mean_absolute_difference_in_changes_between_members_as_percent_of_their_mean_size": 212.5}, "one-shot HSE06 against r²SCAN+rVV10": {"on_each_member's_sign": {"agree": 2, "disagree": 0}, "on_each_pair's_order": {"agree": 0, "disagree": 1}, "mean_difference": 0.0635, "mean_absolute_difference_as_percent_of_the_mean_size": 50.8, "mean_absolute_difference_in_changes_between_members_as_percent_of_their_mean_size": 164.6}}}, {"quantity": "the segregation energy from the middle to the second layer, in eV for each atom of the first-named dopant", "methods_and_checks": ["Single points, in VASP unless another code is named, on r²SCAN+rVV10 structures that the learned potential PET-MAD searched, at 0 K with static nuclei. One-shot HSE06 is HSE06's energy and levels on r²SCAN+rVV10's orbitals, without self-consistency. Each member is in the lowest form that was found to keep its phase and its dopants' depth, and their sites in those needn't be alike. r²SCAN+rVV10's segregation energies, against 4 estimated from annealed surfaces (Y in ZrO2 and Al2O3, Ca in MgO and Mg in Al2O3): 143% off on average (our mark is 50%), and 3 are too large in size; 4 of 4 have the right sign. This missed our marks. Their trends across dopants, and the solution energies, are unchecked. A search with twice the effort, from another seed, found a lower form, by over 0.05 eV a cell, in 3 of 35 of the dopants' depths that keep their phase. The largest gain was 1.05 eV a cell, or 70% of their mean solution energy."], "members": [{"member": "anatase (I4₁/amd), (101)", "r²SCAN+rVV10": -0.064, "r²SCAN": -0.06, "PBEsol": -0.058, "LDA": -0.069, "one-shot HSE06": -0.059}, {"member": "rutile (P4₂/mnm), (110)", "r²SCAN+rVV10": 0.032, "r²SCAN": 0.036, "PBEsol": 0.034, "LDA": 0.028, "one-shot HSE06": 0.038}], "agreement": {"margin": 0.03, "all methods": {"on_each_member's_sign": {"agree": 1, "disagree": 0, "too_close_to_tell": 1}, "on_each_pair's_order": {"agree": 1, "disagree": 0}}, "r²SCAN against r²SCAN+rVV10": {"on_each_member's_sign": {"agree": 2, "disagree": 0}, "on_each_pair's_order": {"agree": 1, "disagree": 0}, "mean_difference": 0.004, "mean_absolute_difference_as_percent_of_the_mean_size": 8.3, "mean_absolute_difference_in_changes_between_members_as_percent_of_their_mean_size": 0.0}, "PBEsol against r²SCAN+rVV10": {"on_each_member's_sign": {"agree": 2, "disagree": 0}, "on_each_pair's_order": {"agree": 1, "disagree": 0}, "mean_difference": 0.004, "mean_absolute_difference_as_percent_of_the_mean_size": 8.3, "mean_absolute_difference_in_changes_between_members_as_percent_of_their_mean_size": 4.2}, "LDA against r²SCAN+rVV10": {"on_each_member's_sign": {"agree": 1, "disagree": 0, "too_close_to_tell": 1}, "on_each_pair's_order": {"agree": 1, "disagree": 0}, "mean_difference": -0.0045, "mean_absolute_difference_as_percent_of_the_mean_size": 9.4, "mean_absolute_difference_in_changes_between_members_as_percent_of_their_mean_size": 1.0}, "one-shot HSE06 against r²SCAN+rVV10": {"on_each_member's_sign": {"agree": 2, "disagree": 0}, "on_each_pair's_order": {"agree": 1, "disagree": 0}, "mean_difference": 0.0055, "mean_absolute_difference_as_percent_of_the_mean_size": 11.5, "mean_absolute_difference_in_changes_between_members_as_percent_of_their_mean_size": 1.0}}}, {"quantity": "the segregation energy from the second to the top layer, in eV for each atom of the first-named dopant", "methods_and_checks": ["Single points, in VASP unless another code is named, on r²SCAN+rVV10 structures that the learned potential PET-MAD searched, at 0 K with static nuclei. One-shot HSE06 is HSE06's energy and levels on r²SCAN+rVV10's orbitals, without self-consistency. Each member is in the lowest form that was found to keep its phase and its dopants' depth, and their sites in those needn't be alike. r²SCAN+rVV10's segregation energies, against 4 estimated from annealed surfaces (Y in ZrO2 and Al2O3, Ca in MgO and Mg in Al2O3): 143% off on average (our mark is 50%), and 3 are too large in size; 4 of 4 have the right sign. This missed our marks. Their trends across dopants, and the solution energies, are unchecked. A search with twice the effort, from another seed, found a lower form, by over 0.05 eV a cell, in 3 of 35 of the dopants' depths that keep their phase. The largest gain was 1.05 eV a cell, or 70% of their mean solution energy."], "members": [{"member": "anatase (I4₁/amd), (101)", "r²SCAN+rVV10": -0.084, "r²SCAN": -0.027, "PBEsol": -0.025, "LDA": -0.083, "one-shot HSE06": 0.014}, {"member": "rutile (P4₂/mnm), (110)", "r²SCAN+rVV10": -0.133, "r²SCAN": -0.119, "PBEsol": -0.07, "LDA": -0.031, "one-shot HSE06": -0.115}], "agreement": {"margin": 0.03, "all methods": {"on_each_member's_sign": {"agree": 1, "disagree": 0, "too_close_to_tell": 1}, "on_each_pair's_order": {"agree": 0, "disagree": 1}}, "r²SCAN against r²SCAN+rVV10": {"on_each_member's_sign": {"agree": 1, "disagree": 0, "too_close_to_tell": 1}, "on_each_pair's_order": {"agree": 1, "disagree": 0}, "mean_difference": 0.0355, "mean_absolute_difference_as_percent_of_the_mean_size": 32.7, "mean_absolute_difference_in_changes_between_members_as_percent_of_their_mean_size": 87.8}, "PBEsol against r²SCAN+rVV10": {"on_each_member's_sign": {"agree": 1, "disagree": 0, "too_close_to_tell": 1}, "on_each_pair's_order": {"agree": 1, "disagree": 0}, "mean_difference": 0.061, "mean_absolute_difference_as_percent_of_the_mean_size": 56.2, "mean_absolute_difference_in_changes_between_members_as_percent_of_their_mean_size": 8.2}, "LDA against r²SCAN+rVV10": {"on_each_member's_sign": {"agree": 2, "disagree": 0}, "on_each_pair's_order": {"agree": 0, "disagree": 1}, "mean_difference": 0.0515, "mean_absolute_difference_as_percent_of_the_mean_size": 47.5, "mean_absolute_difference_in_changes_between_members_as_percent_of_their_mean_size": 206.1}, "one-shot HSE06 against r²SCAN+rVV10": {"on_each_member's_sign": {"agree": 1, "disagree": 0, "too_close_to_tell": 1}, "on_each_pair's_order": {"agree": 1, "disagree": 0}, "mean_difference": 0.058, "mean_absolute_difference_as_percent_of_the_mean_size": 53.5, "mean_absolute_difference_in_changes_between_members_as_percent_of_their_mean_size": 163.3}}}, {"quantity": "the solution energy in the middle, against the dopants' and the host's own compounds, in eV for each atom of the first-named dopant", "methods_and_checks": ["Single points, in VASP unless another code is named, on r²SCAN+rVV10 structures that the learned potential PET-MAD searched, at 0 K with static nuclei. One-shot HSE06 is HSE06's energy and levels on r²SCAN+rVV10's orbitals, without self-consistency. Each member is in the lowest form that was found to keep its phase and its dopants' depth, and their sites in those needn't be alike. r²SCAN+rVV10's segregation energies, against 4 estimated from annealed surfaces (Y in ZrO2 and Al2O3, Ca in MgO and Mg in Al2O3): 143% off on average (our mark is 50%), and 3 are too large in size; 4 of 4 have the right sign. This missed our marks. Their trends across dopants, and the solution energies, are unchecked. A search with twice the effort, from another seed, found a lower form, by over 0.05 eV a cell, in 3 of 35 of the dopants' depths that keep their phase. The largest gain was 1.05 eV a cell, or 70% of their mean solution energy."], "members": [{"member": "anatase (I4₁/amd), (101)", "r²SCAN+rVV10": 0.912, "r²SCAN": 0.844, "PBEsol": 0.884, "LDA": 0.991, "one-shot HSE06": 0.824}, {"member": "rutile (P4₂/mnm), (110)", "r²SCAN+rVV10": 0.983, "r²SCAN": 0.934, "PBEsol": 0.91, "LDA": 0.951, "one-shot HSE06": 0.906}], "agreement": {"margin": 0.03, "all methods": {"on_each_member's_sign": {"agree": 2, "disagree": 0}, "on_each_pair's_order": {"agree": 0, "disagree": 1}}, "r²SCAN against r²SCAN+rVV10": {"on_each_member's_sign": {"agree": 2, "disagree": 0}, "on_each_pair's_order": {"agree": 1, "disagree": 0}, "mean_difference": -0.0585, "mean_absolute_difference_as_percent_of_the_mean_size": 6.2, "mean_absolute_difference_in_changes_between_members_as_percent_of_their_mean_size": 26.8}, "PBEsol against r²SCAN+rVV10": {"on_each_member's_sign": {"agree": 2, "disagree": 0}, "on_each_pair's_order": {"agree": 0, "disagree": 0, "too_close_to_tell": 1}, "mean_difference": -0.0505, "mean_absolute_difference_as_percent_of_the_mean_size": 5.3, "mean_absolute_difference_in_changes_between_members_as_percent_of_their_mean_size": 63.4}, "LDA against r²SCAN+rVV10": {"on_each_member's_sign": {"agree": 2, "disagree": 0}, "on_each_pair's_order": {"agree": 0, "disagree": 1}, "mean_difference": 0.0235, "mean_absolute_difference_as_percent_of_the_mean_size": 5.9, "mean_absolute_difference_in_changes_between_members_as_percent_of_their_mean_size": 156.3}, "one-shot HSE06 against r²SCAN+rVV10": {"on_each_member's_sign": {"agree": 2, "disagree": 0}, "on_each_pair's_order": {"agree": 1, "disagree": 0}, "mean_difference": -0.0825, "mean_absolute_difference_as_percent_of_the_mean_size": 8.7, "mean_absolute_difference_in_changes_between_members_as_percent_of_their_mean_size": 15.5}}}, {"quantity": "the solution energy in the top layer, against the dopants' and the host's own compounds, in eV for each atom of the first-named dopant", "methods_and_checks": ["Single points, in VASP unless another code is named, on r²SCAN+rVV10 structures that the learned potential PET-MAD searched, at 0 K with static nuclei. One-shot HSE06 is HSE06's energy and levels on r²SCAN+rVV10's orbitals, without self-consistency. Each member is in the lowest form that was found to keep its phase and its dopants' depth, and their sites in those needn't be alike. r²SCAN+rVV10's segregation energies, against 4 estimated from annealed surfaces (Y in ZrO2 and Al2O3, Ca in MgO and Mg in Al2O3): 143% off on average (our mark is 50%), and 3 are too large in size; 4 of 4 have the right sign. This missed our marks. Their trends across dopants, and the solution energies, are unchecked. A search with twice the effort, from another seed, found a lower form, by over 0.05 eV a cell, in 3 of 35 of the dopants' depths that keep their phase. The largest gain was 1.05 eV a cell, or 70% of their mean solution energy."], "members": [{"member": "anatase (I4₁/amd), (101)", "r²SCAN+rVV10": 0.763, "r²SCAN": 0.756, "PBEsol": 0.801, "LDA": 0.839, "one-shot HSE06": 0.779}, {"member": "rutile (P4₂/mnm), (110)", "r²SCAN+rVV10": 0.882, "r²SCAN": 0.85, "PBEsol": 0.874, "LDA": 0.948, "one-shot HSE06": 0.829}], "agreement": {"margin": 0.03, "all methods": {"on_each_member's_sign": {"agree": 2, "disagree": 0}, "on_each_pair's_order": {"agree": 1, "disagree": 0}}, "r²SCAN against r²SCAN+rVV10": {"on_each_member's_sign": {"agree": 2, "disagree": 0}, "on_each_pair's_order": {"agree": 1, "disagree": 0}, "mean_difference": -0.0195, "mean_absolute_difference_as_percent_of_the_mean_size": 2.4, "mean_absolute_difference_in_changes_between_members_as_percent_of_their_mean_size": 21.0}, "PBEsol against r²SCAN+rVV10": {"on_each_member's_sign": {"agree": 2, "disagree": 0}, "on_each_pair's_order": {"agree": 1, "disagree": 0}, "mean_difference": 0.015, "mean_absolute_difference_as_percent_of_the_mean_size": 2.8, "mean_absolute_difference_in_changes_between_members_as_percent_of_their_mean_size": 38.7}, "LDA against r²SCAN+rVV10": {"on_each_member's_sign": {"agree": 2, "disagree": 0}, "on_each_pair's_order": {"agree": 1, "disagree": 0}, "mean_difference": 0.071, "mean_absolute_difference_as_percent_of_the_mean_size": 8.6, "mean_absolute_difference_in_changes_between_members_as_percent_of_their_mean_size": 8.4}, "one-shot HSE06 against r²SCAN+rVV10": {"on_each_member's_sign": {"agree": 2, "disagree": 0}, "on_each_pair's_order": {"agree": 1, "disagree": 0}, "mean_difference": -0.0185, "mean_absolute_difference_as_percent_of_the_mean_size": 4.2, "mean_absolute_difference_in_changes_between_members_as_percent_of_their_mean_size": 58.0}}}, {"quantity": "the change in the top's vacuum level over the bottom's, with the dopants in the top layer, in eV", "methods_and_checks": ["Single points, in VASP unless another code is named, on r²SCAN+rVV10 structures that the learned potential PET-MAD searched, at 0 K with static nuclei. One-shot HSE06 is HSE06's energy and levels on r²SCAN+rVV10's orbitals, without self-consistency. Each member is in the lowest form that was found to keep its phase and its dopants' depth, and their sites in those needn't be alike. It hasn't been checked against measurements. A search with twice the effort, from another seed, found a lower form, by over 0.05 eV a cell, in 3 of 35 of the dopants' depths that keep their phase. The largest gain was 1.05 eV a cell, or 70% of their mean solution energy. A doped film often has several nearly tied forms, and which is lowest can change the vacuum's step by 1 eV, or as much as its whole size."], "members": [{"member": "anatase (I4₁/amd), (101)", "r²SCAN+rVV10": -0.5, "r²SCAN": -0.51, "PBEsol": -0.48, "LDA": -0.49}, {"member": "rutile (P4₂/mnm), (110)", "r²SCAN+rVV10": -0.4, "r²SCAN": -0.4, "PBEsol": -0.39, "LDA": -0.4}], "agreement": {"margin": 0.05, "all methods": {"on_each_member's_sign": {"agree": 2, "disagree": 0}, "on_each_pair's_order": {"agree": 1, "disagree": 0}}, "r²SCAN against r²SCAN+rVV10": {"on_each_member's_sign": {"agree": 2, "disagree": 0}, "on_each_pair's_order": {"agree": 1, "disagree": 0}, "mean_difference": -0.005, "mean_absolute_difference_as_percent_of_the_mean_size": 1.1, "mean_absolute_difference_in_changes_between_members_as_percent_of_their_mean_size": 10.0}, "PBEsol against r²SCAN+rVV10": {"on_each_member's_sign": {"agree": 2, "disagree": 0}, "on_each_pair's_order": {"agree": 1, "disagree": 0}, "mean_difference": 0.015, "mean_absolute_difference_as_percent_of_the_mean_size": 3.3, "mean_absolute_difference_in_changes_between_members_as_percent_of_their_mean_size": 10.0}, "LDA against r²SCAN+rVV10": {"on_each_member's_sign": {"agree": 2, "disagree": 0}, "on_each_pair's_order": {"agree": 1, "disagree": 0}, "mean_difference": 0.005, "mean_absolute_difference_as_percent_of_the_mean_size": 1.1, "mean_absolute_difference_in_changes_between_members_as_percent_of_their_mean_size": 10.0}}}]}